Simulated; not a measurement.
{"formula": "FeNiAs", "space_group": "Pm", "property": "Bader charges", "method": {"name": "r²SCAN, with Bader's analysis of the density", "program": "our DFT code", "known_error": "In our tests on over 100 crystals, our DFT code's and VASP's mean charges of an element differed by 0.01 e in the median, and by about 0.3 e at most, in perchlorates, where our DFT code's match a calculation with all the electrons."}, "notes": ["Sites are numbered by element in the order of the structure's list, and are given only where an element's atoms differ by 0.05 e or more.", "A Bader charge is not an oxidation state: in a salt it's usually smaller, and in an alloy it also counts how the atoms share the space.", "Our own script averages the atoms' charges, and gives any maximum of the density on a bond between two like atoms of a non-metal or metalloid to those atoms.", "Electrons between the atoms, as in an electride, count as an atom's unless the density has a maximum there.", "The remaining notes are on the crystal's structure and ground state.", "r²SCAN puts the magnetic metals Cr, Fe and Co too low in energy beside many of their compounds, so one that has been made can seem unstable, most of all where that element is among its competing phases.", "r²SCAN can give a metal moments that are too large, or that the real one lacks, and can choose the wrong order."], "caution": "The crystal's structure or ground state is in some doubt; see the notes after the results.", "values": {"mean_charges_e": {"Fe": 0.67, "Ni": -0.04, "As": -0.63}, "charges_of_unlike_sites_e": {"As1": -0.52, "As2": -0.68, "As3": -0.7}, "mean_basin_volumes_Å3": {"Fe": 11.0, "Ni": 11.2, "As": 16.3}}, "structure": {"cell": {"a": 5.997, "b": 3.664, "c": 6.039, "beta": 119.3}, "sites": [["Fe", "1a", 0, 0, 0], ["Fe", "1a", 0.1787, 0, 0.6253], ["Fe", "1a", 0.5802, 0, 0.4175], ["Ni", "1b", 0.3412, 0.5, 0.0174], ["Ni", "1b", 0.582, 0.5, 0.7603], ["Ni", "1b", 0.8405, 0.5, 0.2661], ["As", "1a", 0.5953, 0, 0.0165], ["As", "1b", 0.254, 0.5, 0.3466], ["As", "1b", 0.9207, 0.5, 0.6803]], "relaxed_in": "r²SCAN", "starting_structure": "a calculated one from the Open Quantum Materials Database"}, "ground_state": {"method": "r²SCAN", "program": "our DFT code", "energy_above_hull_meV_per_atom": 73, "magnetic_order": "antiferromagnetic"}, "notes_on_the_results": {"notes": ["The remaining notes are on the crystal's structure and ground state.", "The crystal's relaxation began in space group P-62m with 9 atoms in the primitive cell, and didn't keep that symmetry.", "A non-collinear magnetic order, of which none was calculated, is likely to be lower."]}, "run_times": {"this_property": ["Our DFT code, r²SCAN single point with Bader charges (18 atoms, 700 k-points, spin-polarised): 11 min on 16 vCPUs (AMD EPYC)."]}}